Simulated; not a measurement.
{"formula": "Sr3LaCu4O8", "space_group": "Pmc2_1", "property": "magnetic ordering temperature, exchange couplings and magnons", "method": {"name": "r²SCAN linear response, with a classical Monte Carlo", "program": "The DFT code and UppASD 6.0.2"}, "notes": ["The spins are turned slightly, with all the electrons free to relax, and the energy is mapped on E = −Σ J e·e over pairs of unit vectors, so a positive J favours parallel spins.", "The response leaves out the U with which the crystal was relaxed.", "The Curie–Weiss temperature is much rougher than an ordering temperature, and can have the wrong sign where couplings compete.", "A coupling's neighbours are the number of such pairs that an atom of its first site has, on average.", "An element's sites are numbered as they come in the structure.", "The remaining notes are on the crystal's structure and ground state.", "In our tests on ten oxides and oxychlorides of divalent Cu, the gap in r²SCAN with a U missed measured ones by 0.4 eV on average, and was from 1.0 too narrow to 0.4 too wide.", "r²SCAN+U can choose the wrong magnetic order, or give one to a crystal that really has none."], "caution": "Some of these results are doubtful; see the notes after them.", "structure": {"cell": {"a": 3.655, "b": 10.967, "c": 11.083}, "sites": [["Sr", "2a", 0, 0.0047, 0], ["Sr", "2a", 0, 0.2195, 0.27], ["Sr", "2a", 0, 0.489, 0.0626], ["La", "2a", 0, 0.284, 0.7924], ["Cu", "2b", 0.5, 0.0339, 0.7454], ["Cu", "2b", 0.5, 0.2482, 0.5291], ["Cu", "2b", 0.5, 0.2474, 0.0328], ["Cu", "2b", 0.5, 0.4656, 0.3108], ["O", "2a", 0, 0.07, 0.7217], ["O", "2a", 0, 0.463, 0.3254], ["O", "2b", 0.5, 0.106, 0.1325], ["O", "2b", 0.5, 0.1357, 0.4111], ["O", "2b", 0.5, 0.1514, 0.8861], ["O", "2b", 0.5, 0.3543, 0.1688], ["O", "2b", 0.5, 0.357, 0.6529], ["O", "2b", 0.5, 0.3859, 0.9253]], "relaxed_in": "r²SCAN+U (U = 3 eV on Cu)", "starting_structure": "a calculated one from the Materials Project"}, "values": {"neel_temperature_K": 292, "mean_field_temperature_K": 449, "curie_weiss_temperature_K": -311, "model_keeps_the_order": true, "magnon_bandwidth_meV": 700, "fastest_magnon_speed_km_per_s": 130, "slowest_magnon_speed_km_per_s": 74, "mean_spins_with_what_they_induce_μB": {"Cu1": 0.61, "Cu3": 0.4, "Cu4": 0.52}, "chief_couplings": [{"pair": "Cu1–Cu1", "distance_Å": 3.66, "neighbours": 2, "spins": "opposed", "J_meV": -2.6}, {"pair": "Cu1–Cu1", "distance_Å": 5.59, "neighbours": 2, "spins": "parallel", "J_meV": 4.4}, {"pair": "Cu3–Cu3", "distance_Å": 3.66, "neighbours": 2, "spins": "opposed", "J_meV": -3.8}, {"pair": "Cu4–Cu4", "distance_Å": 3.66, "neighbours": 2, "spins": "opposed", "J_meV": -20.3}, {"pair": "Cu1–Cu3", "distance_Å": 3.88, "neighbours": 1, "spins": "opposed", "J_meV": -33.4}, {"pair": "Cu1–Cu3", "distance_Å": 3.95, "neighbours": 1, "spins": "opposed", "J_meV": -30.2}, {"pair": "Cu3–Cu4", "distance_Å": 3.9, "neighbours": 1, "spins": "opposed", "J_meV": -33.1}, {"pair": "Cu3–Cu4", "distance_Å": 4.0, "neighbours": 1, "spins": "opposed", "J_meV": -23.5}]}, "ground_state": {"method": "r²SCAN+U", "program": "dft", "energy_above_hull_meV_per_atom": 22, "magnetic_order": "antiferromagnetic"}, "notes_on_the_results": {"notes": ["In this calculation it is an insulator.", "All of one atom's couplings add up to: Cu1 +87.7, Cu3 +134, Cu4 +118 meV. In such a sum each counts as positive where it favours this order. The model fades them out between 7 and 14 Å, and each sum is of the faded ones, though the chief couplings are given whole. In the model, parallel spins lie 103 meV per spin above this order, with the structure held.", "In the model this order is stable against every small turn, so no spiral, canting or other order lies lower.", "The magnons are from linear spin-wave theory without anisotropy. The highest magnons lie above this calculation's gap of about 0.58 eV, though the theory assumes that they lie far below the electrons' own excitations. So their bandwidth may be far too high.", "The response is on a k-mesh of 45 points, with a smearing of 0.05 eV.", "With the same couplings, quantum spins that all had one S would have mean-field and Curie–Weiss temperatures (S + 1)/S times as large as these classical ones. But the model's moments differ in size, and if the real spins do too, no such factor holds.", "On Cu, r²SCAN's magnons are probably too high, as Sr₂CuO₂Cl₂'s are by nearly half."]}, "run_times": {"this_property": ["r²SCAN single point (64 atoms, 16 k-points, spin-polarised, light settings): 97 s on 16 vCPUs (AMD EPYC).", "r²SCAN single point with exchange couplings (64 atoms, 45 k-points, spin-polarised): 3.5 min on 60 vCPUs (Intel Xeon).", "UppASD, classical Heisenberg Monte Carlo temperature scan with the model's ground state and spin waves (12 spins and 956 couplings per cell, supercells of some thousands of spins): 1.8 min on 2 vCPUs (AMD EPYC).", "Together these used 3.9 vCPU-hours."]}}